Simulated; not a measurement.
{"material": "amorphous SiO₂/largely crystalline HfO₂ with an oxide layer of 75% Th and 25% B", "family": "dipole layers between amorphous silica and largely crystalline hafnia", "design": {"dopant": "B", "codopant": "Th", "share": 75}, "added_cations_1e14_per_cm2": {"B": 1.81, "Th": 5.44}, "method": "Learned potentials made this structure. NEP89 quenched the two films, and PET-MAD relaxed them, and then, with every mass set to 25 u, melted the middle of the stack at 5000 K, held it at 3200 K for 4.5 ps, cooled it to 1400 K in 9 ps and then to 100 K, and relaxed it. r²SCAN at 500 eV (PAW, Γ point, dipole correction) then relaxed it for up to 12 steps, towards 0.12 eV/Å. Atoms tagged 0 stayed where the potentials put them, and those tagged 2 moved as one body. The undoped stacks' and crystalline oxides' values were calculated beforehand in the DFT code, with the same PAW files. A threshold shift is the vacuum step of a blank, which is the same stack with a layer of HfO₂, less this stack's.", "check_against_measurements": "This method missed its check: for six elements, differences between mean shifts were 0.32 V off, where 0.25 was allowed and predicting no change gives 0.44. That supports a large change's direction, and not its size. The other quantities are unchecked. No measured shift was compared for B. No measured shift was compared for Th.", "limits": "There is no silicon channel, gate metal or fixed charge, and the layer was put at the interface by hand. The potentials have no explicit long-range electrostatics. PET-MAD's energies favour large dipoles more than r²SCAN's do, so it probably exaggerates differences between layers. The slab's free faces can set its gap. The melt's height is fixed by an assumed volume for each oxide, which the added thickness mostly repeats.", "note": "This is one small glass. Its step scatters from glass to glass by 0.6 to 1.2 V, depending on the layer, so only the mean of many is a prediction. A state's shares are as the DFT code divides it among the atoms, and another division would give other shares.", "zero_of_the_shifts": "The blank only adds HfO₂ to HfO₂, which should shift nothing, yet its vacuum step lies 0.26 ± 0.05 V from that of the stack with no layer, for an unknown cause. So the zero of these shifts is unsure by about that much, and those from the blank were mostly more negative than the measured ones.", "threshold_shift_of_all_cells_V": {"mean": -0.376, "standard_error": 0.064, "cells": 128, "mean_from_the_stack_with_no_layer": -0.111}, "r2SCAN": {"vacuum_step_hafnia_less_silica_eV": -2.248, "slab_gap_eV": 3.395, "highest_filled_state_shares": {"O": 0.93, "Si": 0.01, "Hf": 0.01, "B": 0.0, "Th": 0.05}, "lowest_empty_state_shares": {"O": 0.4, "Si": 0.0, "Hf": 0.6, "B": 0.0, "Th": 0.0}, "threshold_shift_V": 0.573, "largest_force_left_eV_per_angstrom": 0.096, "dopants": {"B": {"effective_coordination_number": 2.99, "oxygen_bond_angstrom": 1.368, "share_of_its_oxygens_on_Si": 0.83, "share_of_its_oxygens_on_Hf": 0.0}, "Th": {"effective_coordination_number": 5.55, "oxygen_bond_angstrom": 2.333, "share_of_its_oxygens_on_Si": 0.41, "share_of_its_oxygens_on_Hf": 0.62}}, "Si_O_Si_bridges": 37, "oxygens_on_one_Si": 22, "O_O_bonds": 0}, "structure_from_the_learned_potentials": {"cell_angstrom": [10.5, 10.5, 30.0], "elements": "O O O Si O O O Si Si Si O O O O Si O O O O O O O O O O Si Si O O O Si Si O Si O O Si O O O Si Si Si O Si O O Si O O O O O O O O Si O Si O O Si Si O Si O Si Si O Si O O O Hf O O Hf O O Hf O O O Hf O O Hf Hf Hf O O Hf Hf O O O Hf Hf O O O O O O O Hf O Hf Hf Hf O O O O O O O Hf O O Hf O O Hf O Hf O O O Hf Hf O Hf O O O O O O O O Hf Hf O O O O O O B O Th O O O Th Th Th O O O O B Th O O Th", "tags": "10011101101011011000001010011010111000100000101001110010001011000011011122122111111212222111221121222212211112121222111122112111111121211222212111111111111111111111111", "positions_angstrom": [[7.926, 1.713, 11.41], [8.244, 7.063, 5.355], [1.873, 1.411, 7.174], [8.777, 5.268, 15.395], [3.951, 3.92, 10.862], [2.55, 6.29, 10.314], [1.326, 9.439, 7.443], [6.057, 10.137, 14.812], [0.177, 3.099, 9.54], [7.905, 9.722, 8.651], [9.124, 3.953, 12.514], [9.821, 8.393, 6.633], [8.163, 9.87, 12.525], [0.866, 6.605, 16.386], [4.308, 3.884, 6.564], [1.154, 9.159, 11.987], [7.445, 9.499, 15.506], [9.495, 9.501, 8.98], [7.973, 9.884, 5.44], [5.726, 4.216, 5.84], [7.394, 2.097, 5.708], [3.8, 10.243, 7.669], [9.74, 1.568, 13.331], [7.485, 3.846, 7.757], [7.64, 6.864, 11.963], [7.238, 3.66, 6.144], [0.405, 1.994, 6.924], [9.647, 4.289, 16.351], [7.392, 5.795, 9.575], [1.698, 5.361, 7.91], [2.074, 1.316, 17.42], [2.68, 9.256, 8.291], [1.789, 3.432, 9.429], [2.532, 9.658, 11.302], [10.476, 2.325, 10.937], [7.784, 0.582, 7.77], [1.443, 4.853, 6.38], [3.001, 4.612, 5.869], [4.098, 7.383, 18.938], [8.394, 4.509, 5.365], [8.338, 4.94, 8.615], [3.43, 1.327, 7.564], [1.965, 6.646, 8.85], [0.536, 7.417, 8.906], [7.226, 0.227, 11.482], [4.382, 4.26, 8.167], [9.571, 4.298, 9.498], [0.031, 8.687, 8.036], [7.431, 8.528, 7.612], [2.242, 9.876, 9.72], [5.19, 6.53, 10.885], [1.405, 8.317, 18.527], [0.649, 3.451, 6.287], [0.347, 5.81, 5.576], [7.26, 9.866, 10.085], [4.195, 2.248, 6.476], [9.213, 5.822, 5.892], [9.158, 5.789, 7.518], [6.693, 5.927, 11.049], [9.852, 1.128, 6.044], [9.85, 9.587, 16.905], [4.983, 3.772, 12.138], [8.248, 0.815, 6.216], [3.086, 7.684, 8.231], [8.273, 8.459, 6.197], [10.147, 2.132, 8.319], [3.685, 6.916, 11.356], [3.456, 3.464, 9.392], [3.798, 1.894, 9.036], [9.295, 2.409, 12.039], [3.666, 8.52, 11.285], [3.57, 9.839, 19.912], [9.148, 1.021, 22.369], [5.224, 9.857, 23.07], [4.33, 4.616, 19.356], [3.95, 2.715, 24.267], [5.423, 6.178, 22.757], [9.077, 9.758, 20.495], [9.436, 7.879, 21.972], [2.459, 4.166, 20.492], [6.238, 3.384, 17.457], [7.007, 6.058, 19.235], [5.997, 7.642, 16.933], [2.844, 7.74, 24.014], [0.782, 2.006, 16.752], [1.056, 4.391, 22.574], [5.317, 2.645, 22.727], [7.778, 0.978, 23.905], [0.386, 6.387, 22.557], [9.47, 5.872, 20.49], [4.842, 4.344, 13.661], [2.594, 8.045, 20.107], [2.604, 4.394, 23.876], [3.405, 9.695, 24.462], [8.898, 3.772, 22.071], [7.097, 9.134, 18.739], [10.485, 2.589, 22.834], [2.372, 0.847, 20.702], [6.023, 8.126, 23.559], [6.872, 5.965, 24.254], [3.81, 4.298, 22.231], [6.338, 4.363, 22.35], [3.642, 2.391, 20.364], [8.738, 9.499, 23.867], [1.149, 8.335, 23.104], [7.977, 4.502, 20.335], [3.474, 2.092, 17.627], [10.344, 9.803, 18.878], [5.059, 2.657, 18.878], [7.999, 7.599, 23.428], [7.369, 4.609, 14.975], [9.146, 2.648, 24.387], [6.712, 2.645, 20.276], [1.473, 2.724, 24.439], [1.574, 6.149, 24.318], [1.128, 0.732, 22.899], [1.123, 9.605, 20.771], [7.284, 0.487, 20.081], [9.006, 3.813, 18.836], [1.404, 0.82, 18.877], [10.235, 9.828, 22.306], [3.877, 7.768, 22.356], [1.871, 6.316, 20.979], [8.808, 0.267, 14.441], [6.161, 0.035, 24.645], [7.948, 7.86, 20.285], [5.219, 0.388, 15.984], [1.205, 2.502, 21.046], [2.451, 10.38, 16.742], [5.276, 5.941, 18.098], [9.426, 2.435, 17.333], [10.013, 9.073, 14.25], [7.91, 4.291, 23.752], [9.297, 7.887, 18.696], [6.441, 0.916, 22.34], [5.681, 0.711, 18.9], [6.67, 9.284, 21.241], [6.671, 2.73, 24.235], [9.302, 6.024, 23.765], [3.827, 0.918, 22.391], [4.029, 6.006, 24.276], [7.986, 8.348, 17.065], [2.703, 1.114, 24.038], [3.462, 7.994, 15.973], [1.507, 4.464, 18.854], [8.908, 0.984, 18.742], [5.618, 0.174, 11.66], [3.417, 6.538, 12.902], [9.538, 5.778, 14.034], [4.554, 0.939, 11.997], [4.802, 5.248, 16.292], [5.984, 2.99, 15.322], [4.845, 2.188, 12.504], [5.354, 8.914, 14.091], [6.399, 4.395, 11.608], [4.804, 6.766, 14.629], [10.427, 5.787, 18.194], [1.294, 8.557, 15.827], [7.163, 6.67, 21.757], [8.558, 6.571, 16.367], [6.766, 0.904, 14.047], [8.33, 1.757, 15.875], [9.695, 5.173, 12.765], [9.668, 8.043, 12.206], [10.356, 5.961, 11.899], [3.259, 0.5, 11.923], [4.584, 9.464, 17.688]]}, "structure_after_r2SCAN": {"cell_angstrom": [10.5, 10.5, 30.0], "elements": "O O O Si O O O Si Si Si O O O O Si O O O O O O O O O O Si Si O O O Si Si O Si O O Si O O O Si Si Si O Si O O Si O O O O O O O O Si O Si O O Si Si O Si O Si Si O Si O O O Hf O O Hf O O Hf O O O Hf O O Hf Hf Hf O O Hf Hf O O O Hf Hf O O O O O O O Hf O Hf Hf Hf O O O O O O O Hf O O Hf O O Hf O Hf O O O Hf Hf O Hf O O O O O O O O Hf Hf O O O O O O B O Th O O O Th Th Th O O O O B Th O O Th", "tags": "10011101101011011000001010011010111000100000101001110010001011000011011122122111111212222111221121222212211112121222111122112111111121211222212111111111111111111111111", "positions_angstrom": [[7.775, 1.556, 11.394], [8.244, 7.063, 5.355], [1.873, 1.411, 7.174], [8.546, 4.622, 15.516], [3.901, 3.848, 10.86], [2.509, 6.204, 10.289], [1.326, 9.439, 7.443], [5.804, 9.629, 14.884], [0.126, 3.051, 9.586], [7.905, 9.722, 8.651], [9.009, 3.783, 12.444], [9.821, 8.393, 6.633], [7.947, 9.69, 12.507], [0.506, 5.915, 16.507], [4.308, 3.884, 6.564], [1.03, 9.073, 11.9], [7.226, 8.972, 15.488], [9.495, 9.501, 8.98], [7.973, 9.884, 5.44], [5.726, 4.216, 5.84], [7.394, 2.097, 5.708], [3.8, 10.243, 7.669], [9.448, 1.335, 13.366], [7.485, 3.846, 7.757], [7.58, 6.71, 11.977], [7.238, 3.66, 6.144], [0.405, 1.994, 6.924], [9.39, 3.634, 16.473], [7.356, 5.78, 9.563], [1.698, 5.361, 7.91], [1.652, 0.556, 17.387], [2.68, 9.256, 8.291], [1.741, 3.399, 9.469], [2.45, 9.555, 11.319], [10.349, 2.19, 10.937], [7.784, 0.582, 7.77], [1.443, 4.853, 6.38], [3.001, 4.612, 5.869], [3.672, 6.615, 18.911], [8.394, 4.509, 5.365], [8.338, 4.94, 8.615], [3.43, 1.327, 7.564], [1.965, 6.646, 8.85], [0.536, 7.417, 8.906], [7.078, 0.078, 11.45], [4.382, 4.26, 8.167], [9.555, 4.29, 9.524], [0.031, 8.687, 8.036], [7.431, 8.528, 7.612], [2.269, 9.849, 9.734], [5.129, 6.431, 10.927], [0.934, 7.521, 18.615], [0.649, 3.451, 6.287], [0.347, 5.81, 5.576], [7.212, 9.739, 10.059], [4.195, 2.248, 6.476], [9.213, 5.822, 5.892], [9.158, 5.789, 7.518], [6.632, 5.818, 11.035], [9.852, 1.128, 6.044], [9.502, 8.792, 16.953], [4.964, 3.615, 12.072], [8.248, 0.815, 6.216], [3.086, 7.684, 8.231], [8.273, 8.459, 6.197], [10.147, 2.132, 8.319], [3.608, 6.792, 11.374], [3.412, 3.449, 9.377], [3.798, 1.894, 9.036], [9.154, 2.224, 12.05], [3.557, 8.393, 11.361], [3.09, 9.076, 19.921], [8.581, 0.245, 22.354], [4.657, 9.082, 23.054], [3.786, 3.893, 19.336], [3.383, 1.939, 24.252], [4.856, 5.402, 22.742], [8.553, 9.022, 20.503], [8.859, 7.123, 21.962], [1.932, 3.39, 20.453], [5.682, 2.963, 17.567], [6.534, 5.353, 19.233], [5.62, 6.944, 16.866], [2.277, 6.965, 23.998], [0.396, 1.209, 16.634], [0.489, 3.615, 22.559], [4.75, 1.869, 22.712], [7.211, 0.202, 23.89], [-0.181, 5.611, 22.542], [9.037, 5.063, 20.608], [4.779, 4.128, 13.601], [2.196, 7.255, 20.103], [2.037, 3.618, 23.861], [2.838, 8.92, 24.447], [8.328, 2.977, 22.074], [6.643, 8.467, 18.69], [9.918, 1.813, 22.818], [1.87, 0.08, 20.681], [5.456, 7.35, 23.543], [6.305, 5.19, 24.239], [3.243, 3.522, 22.216], [5.771, 3.588, 22.335], [3.176, 1.633, 20.363], [8.171, 8.723, 23.852], [0.582, 7.56, 23.089], [7.488, 3.776, 20.323], [3.03, 1.369, 17.613], [9.896, 9.035, 18.931], [4.567, 1.934, 18.884], [7.432, 6.824, 23.413], [7.163, 3.945, 15.035], [8.579, 1.872, 24.371], [6.258, 1.912, 20.258], [0.906, 1.948, 24.424], [1.007, 5.374, 24.303], [0.561, -0.044, 22.883], [0.607, 8.88, 20.78], [6.835, -0.203, 20.05], [8.527, 3.141, 18.845], [0.947, 0.097, 18.839], [9.668, 9.052, 22.29], [3.31, 6.992, 22.34], [1.342, 5.513, 20.89], [8.533, -0.073, 14.416], [5.594, -0.741, 24.629], [7.359, 7.153, 20.278], [4.923, -0.272, 16.103], [0.712, 1.719, 21.065], [2.065, 9.608, 16.772], [4.848, 5.106, 18.049], [9.139, 1.778, 17.422], [9.781, 8.768, 14.153], [7.343, 3.516, 23.737], [8.798, 7.171, 18.768], [5.874, 0.141, 22.325], [5.207, 0.005, 18.915], [6.113, 8.53, 21.202], [6.104, 1.955, 24.22], [8.735, 5.248, 23.749], [3.26, 0.143, 22.376], [3.462, 5.23, 24.261], [7.602, 7.702, 17.047], [2.136, 0.338, 24.022], [3.072, 7.367, 15.951], [0.938, 3.509, 18.822], [8.502, 0.274, 18.771], [5.473, -0.012, 11.567], [3.236, 6.285, 12.847], [9.358, 5.25, 14.27], [4.462, 0.786, 11.973], [4.385, 4.586, 16.174], [5.559, 2.583, 15.329], [4.834, 2.03, 12.438], [5.115, 8.447, 14.08], [6.358, 4.267, 11.536], [4.541, 6.318, 14.639], [10.058, 5.154, 18.328], [0.861, 7.835, 15.798], [6.592, 5.914, 21.737], [8.203, 5.89, 16.492], [6.408, 0.471, 14.152], [8.016, 1.207, 15.978], [9.552, 4.944, 12.934], [9.544, 7.945, 12.02], [10.248, 5.878, 12.236], [3.158, 0.38, 12.006], [4.183, 8.742, 17.69]]}, "run_times": ["melt and quench of 2 cells with the learned potential PET-MAD, 64 runs (167 atoms): 2,367 to 5,486 s each on 4 vCPUs (AMD EPYC, Intel Xeon).", "r²SCAN relaxation, 128 runs (167 atoms): 151 to 1,305 s each on 16 vCPUs (AMD EPYC, Intel Xeon).", "HSE06 single point, 4 runs (167 atoms): 779 to 1,494 s each on 16 vCPUs (AMD EPYC, Intel Xeon)."]}